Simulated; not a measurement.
{"formula": "ScPtGaSi", "space_group": "C2/m", "property": "orbital make-up of the electronic states", "method": {"name": "r²SCAN, with Löwdin's projections of the states", "program": "our DFT code", "known_error": "In our tests on 61 crystals, our DFT code and VASP agreed within 0.05 eV on a centre and 1 point on a share nine times in ten, but another choice of orbitals often changes a share by 10 to 60% of itself, and typically moves a centre by 0.1 eV, or by 0.3 for an early metal's d and 0.7 for a metal's p."}, "notes": ["Our DFT code projects the states on free atoms' orbitals, made orthogonal by Löwdin's method, and our own script averages over energy, so counts and shares are approximate.", "A shell's centre is the mean energy of the middle 80% of its filled states, over all its element's atoms, and its marks are the means around their 10% and 90% points. Its count includes its share of the bonds, so a formally empty shell has one too.", "Energies are from the Fermi level, and states are counted down to −12 eV, or −17 for Sc 3d, Ga 4s, Ga 4p and Si 3p. A shell may have gaps between its marks, so its centre is a mean and needn't be a level. Weight in a distant band can pull a mark far out, and the centre too.", "Densities of states are of both spins, and are converged to about 5%, except beside narrow peaks and in dips. Those at the Fermi level are averaged over about 0.1 eV, so beside a steep edge they take in its tail.", "The rest of the states lies in shells that aren't named, such as most elements' outer s, or in no orbital, as between the atoms. Most metals' empty p shells aren't projected on, so their neighbours' counts and shares take in part of that weight.", "The d shell of Sc is wide enough to take in part of the neighbours' states, so its weight in the filled states and at the Fermi level can be too high.", "These states are calculated without spin–orbit coupling, which would split Pt 5d."], "structure": {"cell": {"a": 9.676, "b": 4.159, "c": 6.443, "beta": 91.68}, "sites": [["Sc", "4i", 0.0798, 0, 0.2558], ["Pt", "4i", 0.2062, 0, 0.7273], ["Ga", "4i", 0.3718, 0, 0.0462], ["Si", "4i", 0.3789, 0, 0.4488]], "relaxed_in": "r²SCAN", "starting_structure": "a calculated one from the Open Quantum Materials Database"}, "values": {"filled_shells": {"Sc 3d": {"electrons_per_atom": 1.9, "centre_eV": -2.76, "lower_mark_eV": -7.3, "upper_mark_eV": -0.5}, "Pt 5d": {"electrons_per_atom": 8.9, "centre_eV": -4.84, "lower_mark_eV": -6.7, "upper_mark_eV": -2.7}, "Ga 4s": {"electrons_per_atom": 1.1, "centre_eV": -7.74, "lower_mark_eV": -10.7, "upper_mark_eV": -3.1}, "Ga 4p": {"electrons_per_atom": 2.4, "centre_eV": -4.18, "lower_mark_eV": -8.9, "upper_mark_eV": -1.2}, "Si 3p": {"electrons_per_atom": 3.0, "centre_eV": -4.72, "lower_mark_eV": -8.6, "upper_mark_eV": -1.4}}, "states_at_the_fermi_level_per_eV_per_atom": 0.29, "mean_states_per_eV_per_atom_in_ranges_from_the_fermi_level": {"−1.5 to 0 eV": 0.29, "−0.3 to 0 eV": 0.22, "0 to 0.3 eV": 0.41, "0 to 1.5 eV": 0.54}, "shares_at_the_fermi_level_percent": {"Sc 3d": 47, "Ga 4p": 14, "Pt 5d": 13, "Si 3p": 12, "Ga 4s": 3, "the rest": 12}, "states_at_the_fermi_level_per_eV_per_atom_of_its_element": {"Sc 3d": 0.54, "Pt 5d": 0.15, "Ga 4s": 0.032, "Ga 4p": 0.16, "Si 3p": 0.13}}, "ground_state": {"method": "r²SCAN", "program": "our DFT code", "energy_above_hull_meV_per_atom": 43, "magnetic_order": "none"}, "notes_on_the_results": {"notes": ["Within 1.5 eV of the Fermi level the density of states, per eV and atom and averaged over about 0.1 eV, is highest (0.84) at the upper end of that range. Within 1.5 eV of the Fermi level it is lowest (0.19) at −0.30 eV."]}, "run_times": {"this_property": ["Our DFT code, r²SCAN single point with density of states (8 atoms, 486 k-points, 2,890-point k-mesh for the density of states): 33 s on 16 vCPUs (AMD EPYC)."]}}